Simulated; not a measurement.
{"formula": "Ba3MgNb2O9", "space_group": "P-3m1", "property": "the electronic and static permittivities, Born charges and optical vibrations at Γ", "method": {"name": "the dielectric response, starting from the crystal as relaxed in revPBE", "program": "our DFT code", "run_in": "revPBE", "as_run": ["Our DFT code calculated the response to a field and the vibrations at Γ by perturbation theory in revPBE, for the relaxed crystal."], "by_quantity": ["birefringence: revPBE, of the electrons alone, at long wavelengths; in size", "refractive index: revPBE, of the electrons alone, at long wavelengths"], "in_general": "Perturbation theory gives the electronic permittivity and, except in most magnets, the Born charges. Where it can't take the ground state's functional, another stands in. Harmonic vibrations give the ions' part. Against measurements, r²SCAN's electronic permittivity was typically 5% off (HSE06's 2%), at worst 31% high or 66% low, and the top frequency 3%. Across 120 crystals, r²SCAN's static permittivity was typically 4% off below 20, and 21% above. Our DFT code gives the electrons' response and force constants. A repeat uses VASP. Our own scripts take slopes where runs give only forces or Berry phases, impose symmetry and sum rules, find the modes, and apply Gonze and Lee's formulas."}, "notes": ["Our DFT code calculated the response to a field and the vibrations at Γ by perturbation theory in revPBE, for the relaxed crystal."], "structure": {"cell": {"a": 5.867, "c": 7.199}, "sites": [["Ba", "1a", 0, 0, 0], ["Ba", "2d", "1/3", "2/3", 0.3302], ["Mg", "1b", 0, 0, 0.5], ["Nb", "2d", "1/3", "2/3", 0.8208], ["O", "3e", 0.5, 0, 0], ["O", "6i", 0.1726, 0.8274, 0.6755]], "relaxed_in": "revPBE", "starting_structure": "a measured one from the Crystallography Open Database"}, "values": {"electronic_permittivity": 4.79, "static_permittivity": 79.3, "refractive_index": 2.188, "birefringence": 0.045, "lowest_optical_vibration_at_Γ_in_cm⁻¹": 86, "highest_vibration_at_Γ_without_the_longitudinal_shift_in_cm⁻¹": 743, "highest_vibration_at_Γ_with_the_longitudinal_shift_in_cm⁻¹": 744}, "notes_on_the_results": {"notes": ["Electronic permittivity ε∞, with the ions held: 4.85 in the plane of a and b and 4.66 along c, with a mean of 4.79. Well below the gap and above the vibrations, the mean gives a refractive index of 2.188, and the birefringence is 0.045, with the lower index for a field along c.", "Born charges in e, as means over directions: Ba1 +2.74 (principal values +1.96, +3.13 and +3.13), Ba2 +2.82 (principal values +2.64, +2.64 and +3.17), Mg +2.94, Nb +6.52, O1 −2.97 (principal values −5.26, −1.86 and −1.80), O2 −2.57 (principal values −3.73, −1.99 and −1.99).", "Static permittivity, with the ions free and the cell held: 101 in the plane of a and b and 35.9 along c, with a mean of 79.3. Of the 74.6 that the ions add to the mean, 30.7 comes from the vibration at 103 cm⁻¹ (kinetic energy 52% O and 46% Ba), 22.3 from that at 94 cm⁻¹ (75% Ba and 24% O) and 6.18 from that at 163 cm⁻¹ (67% O and 28% Nb). The lowest vibration that adds 0.1 or more is at 86 cm⁻¹ (95% Ba), and adds 1.47. The polar vibrations' mean frequency, weighted by what each adds and taken over inverse squares, is 108 cm⁻¹.", "Optical vibrations at Γ, without the longitudinal shift, run from 86 to 743 cm⁻¹, and number 42. The lowest one's kinetic energy is 95% Ba, and the highest one's 94% O. With the field that a long polar wave brings, the highest frequency in any direction is 744 cm⁻¹."]}, "run_times": {"this_calculation": ["Our DFT code, revPBE DFPT Γ-point phonons, permittivity and Born charges with their ground state (15 atoms, 100 k-points, 100-point k-mesh for the density and further k-points of its own for the field's response): 19 s on 16 vCPUs (AMD EPYC)."]}}